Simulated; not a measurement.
{"formula": "LaY2Pd2AgIn3", "space_group": "Amm2", "property": "relaxed structure and formation energy", "method": {"name": "r²SCAN", "program": "dft", "known_error": "On alloys and other crystals with few anions or none in our tests, it missed measured formation enthalpies by 0.05 eV per atom and volumes by 1.5% on average. Its competing phases and elements may have used any of our builds. Put on one zero, their energies agreed within 0.13 meV per atom in nine of ten, but about one magnetic run in fifty ended in another state."}, "notes": ["A learned potential took the relaxation's first steps, and DFT finished it. No distortion of lower symmetry was looked for, except any that an order of spins or orbitals brings, so the crystal may be unstable against one.", "The hull is built from a list of measured and predicted phases of these elements, in the same method. Most of those were relaxed by a learned potential and then loosely by DFT, which in a few left the potential's cell as it was.", "In our tests the cohesive energies of 22 transition metals missed by 0.4 eV per atom on average, and a compound carries its elements' errors in proportion.", "The states at the Fermi level are averaged over about 0.1 eV.", "A label such as In1 counts that element's sites, in the structure's order.", "Our list of phases has no other structure of this formula, so none was compared."], "values": {"formation_energy_eV_per_atom": -0.76, "energy_above_hull_meV_per_atom": 24, "cohesive_energy_eV_per_atom": 4.14, "band_gap_eV": 0.0, "states_at_fermi_level_per_eV_per_atom": 0.57, "unenhanced_sommerfeld_coefficient_mJ_per_K2_per_mol_of_atoms": 1.33, "density_g_per_cm3": 7.86, "volume_Å3_per_atom": 23.05, "magnetic_order": "none", "dimensions_of_bonding": 3, "is_polar": true, "nearest_neighbours_Å": {"Ag–In": 2.8, "Pd–In": 2.84, "Y–Pd": 3.05, "La–Pd": 3.08}, "neighbours": {"La": "4 Pd at 3.08 Å, 6 In (2 at 3.24 and 4 at 3.49 Å), 1 Ag at 3.25 Å and 2 La at 3.88 Å", "Y": "4 Pd (2 at 3.05 and 2 at 3.07 Å), 6 In (2 at 3.19, 2 at 3.40 and 2 at 3.42 Å) and 1 Ag at 3.22 Å", "Pd": "3 In (1 at 2.84, 1 at 2.95 and 1 at 2.99 Å), 4 Y (2 at 3.05 and 2 at 3.07 Å) and 2 La at 3.08 Å", "Ag": "6 In (2 at 2.80 and 4 at 2.86 Å), 2 Y at 3.22 Å and 1 La at 3.25 Å", "In1": "2 Ag at 2.80 Å, 2 Pd at 2.99 Å, 2 La at 3.24 Å and 4 Y at 3.42 Å", "In2": "2 Pd at 2.84 and 2.95 Å, 2 Ag at 2.86 Å, 4 Y (2 at 3.19 and 2 at 3.40 Å) and 2 La at 3.49 Å"}, "shortest_distances_of_other_pairs_Å": {"In–In": 3.54, "Y–Y": 3.88, "Pd–Pd": 3.88, "Ag–Ag": 3.88}, "lowest_mixture_of_other_formulas": [{"formula": "YPdIn", "space_group": "P-62m", "share_of_atoms": 0.667, "formation_energy_eV_per_atom": -0.903, "structure_is_from": "the Materials Project"}, {"formula": "LaAgIn", "space_group": "Imm2", "share_of_atoms": 0.333, "formation_energy_eV_per_atom": -0.546, "structure_is_from": "Alexandria"}], "energy_above_that_mixture_meV_per_atom": 24}, "structure": {"cell": {"a": 3.884, "b": 13.584, "c": 7.863}, "sites": [["La", "2a", 0, 0, 0], ["Y", "4d", 0, 0.205, 0.3805], ["Pd", "4e", 0.5, 0.1689, 0.0848], ["Ag", "2a", 0, 0, 0.5861], ["In", "2b", 0.5, 0, 0.3294], ["In", "4e", 0.5, 0.1355, 0.7141]], "relaxed_in": "r²SCAN", "before_relaxation": {"source": "a calculated one from the Open Quantum Materials Database", "space_group": "Amm2", "cell": {"a": 3.872, "b": 13.641, "c": 7.899}, "sites": [["La", "2a", 0, 0, 0], ["Y", "4d", 0, 0.2043, 0.3844], ["Pd", "4e", 0.5, 0.1687, 0.0892], ["Ag", "2a", 0, 0, 0.5866], ["In", "2b", 0.5, 0, 0.3282], ["In", "4e", 0.5, 0.1358, 0.7192]]}}, "notes_on_the_results": {"notes": ["The formation energy is relative to double hcp La, hcp Y (ferromagnetic in r²SCAN, unlike the real metal; the moments lower that metal by about 40 meV per Y atom), fcc Pd (ferromagnetic in r²SCAN, unlike the real metal; the moments lower that metal by about 10 meV per Pd atom), fcc Ag and tetragonal In.", "No lower state came from starting with parallel spins."]}, "run_times": {"relaxation_and_ground_state": ["The learned potential PET-MAD, first guess at the structure, which DFT may not use (9 atoms): 12 s on 4 vCPUs (AMD EPYC).", "r²SCAN single point, 5 runs (9 atoms): from 11 s (150 k-points, light settings) to 38 s (480 k-points) on 4 vCPUs (AMD EPYC), summing to 2.2 min.", "r²SCAN relaxation, 2 runs (9 atoms): 14 s (180 k-points, 5 steps) and 33 s (480 k-points, 6 steps) on 16 vCPUs (AMD EPYC).", "r²SCAN single point with band energies (9 atoms, 224 k-points, bands at 205 k-points): 16 s on 16 vCPUs (AMD EPYC).", "Together these used 27 vCPU-minutes."]}}